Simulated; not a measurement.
{"formula": "Sr2Pd2Cu", "space_group": "Immm", "property": "orbital make-up of the electronic states", "method": {"name": "r²SCAN, with Löwdin's projections of the states", "program": "our DFT code", "known_error": "In our tests on 61 crystals, our DFT code and VASP agreed within 0.05 eV on a centre and 1 point on a share nine times in ten, but another choice of orbitals often changes a share by 10 to 60% of itself, and typically moves a centre by 0.1 eV, or by 0.3 for an early metal's d and 0.7 for a metal's p."}, "notes": ["Our DFT code projects the states on free atoms' orbitals, made orthogonal by Löwdin's method, and our own script averages over energy, so counts and shares are approximate.", "A shell's centre is the mean energy of the middle 80% of its filled states, over all its element's atoms, and its marks are the means around their 10% and 90% points. Its count includes its share of the bonds, so a formally empty shell has one too.", "Energies are from the Fermi level, and states are counted down to −12 eV. A shell may have gaps between its marks, so its centre is a mean and needn't be a level. Weight in a distant band can pull a mark far out, and the centre too.", "Densities of states are of both spins, and are converged to about 5%, except beside narrow peaks and in dips. Those at the Fermi level are averaged over about 0.1 eV, so beside a steep edge they take in its tail.", "The empty d shell of Sr is projected on for the shares, and not for the counts.", "The d shell of Sr is wide enough to take in part of the neighbours' states, so its weight at the Fermi level can be too high."], "caution": "Some of these results are doubtful; see the notes after them.", "structure": {"cell": {"a": 4.425, "b": 5.714, "c": 9.147}, "sites": [["Sr", "4i", 0, 0, 0.3049], ["Pd", "4g", 0, 0.2462, 0], ["Cu", "2b", 0, 0.5, 0.5]], "relaxed_in": "r²SCAN", "starting_structure": "a calculated one from the Alexandria database"}, "values": {"filled_shells": {"Pd 4d": {"electrons_per_atom": 9.6, "centre_eV": -2.87, "lower_mark_eV": -3.8, "upper_mark_eV": -1.7}, "Cu 3d": {"electrons_per_atom": 9.8, "centre_eV": -2.52, "lower_mark_eV": -3.5, "upper_mark_eV": -1.7}}, "states_at_the_fermi_level_per_eV_per_atom": 0.31, "mean_states_per_eV_per_atom_in_ranges_from_the_fermi_level": {"−1.5 to 0 eV": 0.45, "−0.3 to 0 eV": 0.3, "0 to 0.3 eV": 0.35, "0 to 1.5 eV": 0.52}, "shares_at_the_fermi_level_percent": {"Sr 4d": 38, "Pd 4d": 14, "Cu 3d": 5, "the rest": 43}, "states_at_the_fermi_level_per_eV_per_atom_of_its_element": {"Sr 4d": 0.29, "Pd 4d": 0.11, "Cu 3d": 0.083}}, "ground_state": {"method": "r²SCAN", "program": "our DFT code", "energy_above_hull_meV_per_atom": 0, "magnetic_order": "none"}, "notes_on_the_results": {"notes": ["Within 1.5 eV of the Fermi level the density of states, per eV and atom and averaged over about 0.1 eV, is highest (0.86) at −1.40 eV. Within 1.5 eV of the Fermi level it is lowest (0.30) at −0.15 eV.", "The rest of the states lies in shells that aren't named, such as most elements' outer s, or in no orbital, as between the atoms. At the Fermi level it is so large that the named shells are a poor description. Most metals' empty p shells aren't projected on, so their neighbours' counts and shares take in part of that weight."]}, "run_times": {"this_property": ["Our DFT code, r²SCAN single point with density of states, 2 runs (5 atoms, 9×9×9 k-mesh, 17×17×17 k-mesh for the density of states): 22 to 25 s each on 16 vCPUs (AMD EPYC).", "Of these, the runs added for the analysis of the shells (methods run: r²SCAN) used 5.9 vCPU-minutes.", "Of these, the runs added for the analysis of the Fermi level (methods run: r²SCAN) used 6.7 vCPU-minutes.", "A calculation may also rest on runs that weren't added for it."]}}